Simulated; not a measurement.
{"formula": "Gd5Au2Sb", "space_group": "I4/mcm", "property": "Mössbauer parameters", "of": {"nucleus": "121Sb"}, "method": {"name": "r²SCAN", "program": "dft", "known_error": "In our tests its isomer shifts missed 16 measured ones by 0.5 mm/s on average, and its quadrupole couplings missed 83 measured ones of various elements, three of them Sb's, by 10% in the median."}, "notes": ["The parameters are for atoms at rest. Velocities are for the γ ray of 37.13 keV. The coupling is eQVzz, for the ground level's tabulated quadrupole moment Q of −543 mb (Stone, IAEA, INDC(NDS)-0833, 2021).", "The hyperfine field rests on the calculated magnetic order, leaves out its orbital and dipolar parts, and isn't given as a value. At Sb in Pd₂MnSb it was 15% too large (Phys. Rev. C 13, OSTI 7362589).", "The isomer shift is against InSb, from the density at the nucleus by a straight line that is fitted to the measured shifts of 16 sites. In our tests that line put InSb itself at +0.47 mm/s, and not at zero. How well it ranks similar crystals hasn't been tested.", "Spin–orbit coupling is left out, which can move the gradients at and beside Gd, Au and Sb. In our tests it moved some heavy elements' by next to nothing, and Bi's in Bi₂Se₃ by over half.", "The gradients are those of the magnetic state, whose order, uneven filling of the orbitals or slight distortion can give a site a gradient or an asymmetry that the structure's symmetry forbids.", "The remaining notes are on the crystal's structure and ground state.", "r²SCAN can choose the wrong magnetic order in a metal."], "values": {"sites": {"Sb": {"isomer_shift_mm_per_s": 1.64, "quadrupole_coupling_mm_per_s": -1.08, "Vzz_1e21_V_per_m2": 2.46, "asymmetry": 0, "Vzz_axis": "along c (towards a neighbouring Gd)", "contact_hyperfine_field_T": null}}}, "structure": {"cell": {"a": 7.901, "c": 13.987}, "sites": [["Gd", "4c", 0, 0, 0], ["Gd", "16l", 0.1624, 0.6624, 0.1447], ["Au", "8h", 0.3691, 0.8691, 0], ["Sb", "4a", 0, 0, 0.25]], "relaxed_in": "r²SCAN", "starting_structure": "a calculated one from the Open Quantum Materials Database"}, "ground_state": {"method": "r²SCAN", "program": "dft", "energy_above_hull_meV_per_atom": 12, "magnetic_order": "ferromagnetic"}, "notes_on_the_results": {"notes": ["At Sb the calculation gives a contact hyperfine field of −20.5 T, counted as positive along the crystal's net spin moment.", "By Löwdin's projections, Sb's valence shell holds 1.51 s and 3.88 p electrons, of which the p orbital along the axis of Vzz holds 1.28 electrons, and the two across it 1.30 each on average. These counts move charge from anions to cations, so they compare only between sites with like neighbours, and to about 0.03 electron. In our tests an imbalance of under 0.2 electron followed the gradient poorly. In a few test crystals an s electron was worth about −19 mm/s of shift, and a p electron +1."]}, "run_times": {"this_property": ["r²SCAN single point with electric field gradients, 2 runs (16 atoms, spin-polarised): 94 s (200 k-points) and 2.9 min (432 k-points) on 16 vCPUs (AMD EPYC).", "r²SCAN single point (16 atoms, 200 k-points, spin-polarised): 1.8 min on 16 vCPUs (AMD EPYC).", "Together these used 99 vCPU-minutes."]}}